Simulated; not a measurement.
{"formula": "C11H6F5NO2", "space_group": "P-1", "property": "refractive index and optical absorption", "method": {"name": "r²SCAN+rVV10 by independent particles, moved to HSE06's gap, without excitons, local fields, phonons or spin–orbit coupling", "program": "dft", "known_error": "In our tests on three crystals of molecules or rare-gas atoms the refractive index was 6 to 9% too high, partly because their relaxed cells are denser than the measured ones."}, "notes": ["Local fields, which are strong in a molecule or a molecular ion, would lower the index most along its bonds, and can halve the birefringence, though they hardly changed a carbonate's.", "The onsets rest on HSE06's gap, which is too narrow in such crystals, and leave out excitons, which lower a real edge and so take back much of that error, or reverse it. In our two tests, that gap lay 0.3 and 0.4 eV above the measured edge of absorption.", "Coordinates of k are in the reciprocal axes of the conventional cell.", "The remaining notes are on the crystal's structure and ground state.", "In a crystal of molecules, the gap in r²SCAN+rVV10 was typically 35 to 45% narrower than by G₀W₀ in our tests."], "caution": "The crystal's structure or ground state is in some doubt; see the notes after the results.", "structure": {"cell": {"a": 7.104, "b": 8.575, "c": 8.869, "alpha": 109.39, "beta": 91.31, "gamma": 95.18}, "sites": [["C", "2i", 0.1097, 0.3253, 0.2621], ["C", "2i", 0.1384, 0.4989, 0.3317], ["C", "2i", 0.135, 0.2454, 0.1013], ["C", "2i", 0.1735, 0.1444, 0.7326], ["C", "2i", 0.1961, 0.5969, 0.2421], ["C", "2i", 0.1919, 0.3446, 0.0106], ["C", "2i", 0.2247, 0.5196, 0.0799], ["C", "2i", 0.2874, 0.5826, 0.9588], ["C", "2i", 0.292, 0.4515, 0.8199], ["C", "2i", 0.3235, 0.0181, 0.7089], ["C", "2i", 0.375, 0.4643, 0.6744], ["H", "2i", 0.0693, 0.2509, 0.336], ["H", "2i", 0.1195, 0.557, 0.4582], ["H", "2i", 0.1147, 0.1115, 0.0513], ["H", "2i", 0.2226, 0.7304, 0.296], ["H", "2i", 0.3311, 0.7101, 0.9708], ["H", "2i", 0.4756, 0.6274, 0.5848], ["O", "2i", 0.4066, 0.6202, 0.6811], ["O", "2i", 0.4161, 0.3455, 0.5616], ["N", "2i", 0.2317, 0.3031, 0.8489], ["F", "2i", 0.0173, 0.0733, 0.7803], ["F", "2i", 0.1257, 0.1571, 0.5907], ["F", "2i", 0.2626, 0.8784, 0.5903], ["F", "2i", 0.3479, 0.9835, 0.844], ["F", "2i", 0.4894, 0.0786, 0.6745]], "relaxed_in": "r²SCAN+rVV10", "starting_structure": "a measured one from the Crystallography Open Database"}, "values": {"refractive_index_at_long_wavelengths": 1.74, "electronic_permittivity": 3.03, "refractive_index_at_589_nm": 1.81, "refractive_index_at_589_nm_by_polarisation": {"at 18° from a": 1.47, "nearly perpendicular to the ac plane": 1.8, "at 18° from c": 2.1}, "birefringence_at_long_wavelengths": 0.507, "birefringence_at_589_nm": 0.621, "abbe_number": 13, "onset_of_direct_absorption_at_1_per_μm_eV": 3.73, "onset_above_band_gap_eV": 0.19, "onset_of_direct_absorption_at_10_per_μm_eV": 3.79, "direct_absorption_at_589_nm_per_μm": 0, "efficiency_of_an_ideal_solar_cell_0.5_μm_thick_by_direct_absorption_percent": 0.6}, "ground_state": {"method": "r²SCAN+rVV10", "program": "dft", "energy_above_hull_meV_per_atom": 263, "magnetic_order": "none"}, "notes_on_the_results": {"notes": ["Every transition is moved up by 0.68 eV, which makes the least direct gap 3.54 eV, as in HSE06. That is also its band gap.", "The transition across r²SCAN+rVV10's least direct gap, at the zone-boundary point k = (0.5, 0, −0.5), is forbidden or nearly so: its Kane energy 2|p|²/m is under 0.01 eV. The first transition at that point whose mean Kane energy is 1 eV or more lies 0.26 eV higher.", "Some polarisation reaches 1 per μm at 3.72 eV, and at 3.87 eV all of them do, a spread of 0.15 eV. The first polarisation lies at 24° from c and the last at 37° from a, 87° apart.", "Up to 11 eV, the mean ε₂, smoothed by 0.1 eV, has 6 peaks, of which the lowest in energy and the most prominent are 5.8 at 4.0 eV, 2.5 at 4.5 eV, 2.1 at 5.5 eV and 2.9 at 6.2 eV.", "The remaining notes are on the crystal's structure and ground state.", "Its volume ends 7% smaller and its cell's a ends 7% shorter than in the measured structure from which it began. The calculation leaves out thermal and zero-point expansion."]}, "run_times": {"this_property": ["HSE06 single point with band energies (50 atoms, 24 k-points, bands at 4 k-points): 41 s on 32 vCPUs (Intel Xeon).", "r²SCAN+rVV10 single point with independent-particle optics (50 atoms, 36 k-points, 224 bands, k·p interpolation between the k-points): 39 s on 16 vCPUs (AMD EPYC).", "r²SCAN+rVV10 single point with independent-particle optics (50 atoms, 36 k-points, 1 k-point for the optics, 71 empty bands): 31 s on 16 vCPUs (AMD EPYC).", "Together these used 41 vCPU-minutes."]}}